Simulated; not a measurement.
{"formula": "Li3(NH3)12AsSe4", "space_group": "I-43m", "property": "spin–orbit splittings at the band edges", "method": {"name": "r²SCAN with spin–orbit coupling", "program": "dft", "known_error": "In our tests on 11 semiconductors with no atom heavier than tellurium, r²SCAN's split-off energies were typically 5% under the measured ones (in Carrier and Wei, arXiv:cond-mat/0403409), while its gaps are usually too narrow, and its spin splittings have had only one test against measurement (Sakano et al., arXiv:1205.3005)."}, "notes": ["The bands, and so the gap, were made self-consistent with spin–orbit coupling, with no atom moved.", "The remaining notes are on the crystal's structure and ground state.", "In a crystal of molecules, the gap in r²SCAN+rVV10 was typically 35 to 45% narrower than by G₀W₀ in our tests."], "structure": {"cell": {"a": 10.242}, "sites": [["Li", "6b", 0, 0.5, 0.5], ["As", "2a", 0, 0, 0], ["N", "24g", 0.1203, 0.1203, 0.3867], ["H", "24g", 0.0918, 0.0918, 0.2954], ["H", "48h", 0.1081, 0.2188, 0.3892], ["Se", "8c", 0.3692, 0.3692, 0.3692]], "relaxed_in": "r²SCAN+rVV10", "starting_structure": "a calculated one from the Materials Project"}, "values": {"r²SCAN_gap_without_the_coupling_eV": 2.34, "r²SCAN_gap_with_the_coupling_eV": 2.29, "valence_top_at": "P", "conduction_bottom_at": "P", "valence_split_off_energy_eV": 0.19, "valence_spin_splitting_meV": 0, "conduction_spin_splitting_meV": 0}, "ground_state": {"method": "r²SCAN+rVV10", "program": "dft", "energy_above_hull_meV_per_atom": 0, "magnetic_order": "none"}, "notes_on_the_results": {"notes": ["Without the coupling, the valence edge at P is a threefold level. With it, the edge there is fourfold, counting spins, and a twofold level lies 188 meV lower, which is the split-off energy.", "Without the coupling, the conduction edge isn't a threefold level that lies clear of the other bands, so it gets no split-off energy.", "Spins at the valence edge: the band's two branches lie within 1 meV of each other. The edge is a valley away from the k-points at which time reversal makes them meet, so it has no linear coefficient.", "Spins at the conduction edge: the band's two branches lie within 1 meV of each other. The edge is a valley away from the k-points at which time reversal makes them meet, so it has no linear coefficient."]}, "run_times": {"this_property": ["r²SCAN single point (56 atoms, 3×3×3 k-mesh): 19 s on 4 vCPUs (AMD EPYC).", "r²SCAN single point (56 atoms, 5×5×5 k-mesh): 14 s on 16 vCPUs (AMD EPYC).", "r²SCAN single point with band energies, 3 runs (56 atoms, 3×3×3 k-mesh): from 11 s (bands at 11 k-points) to 12 s (bands at 12 k-points) on 16 vCPUs (AMD EPYC), summing to 35 s.", "r²SCAN+SOC single point with band energies (56 atoms, 3×3×3 k-mesh, with a search for the band edges over many further k-points): 57 s on 16 vCPUs (AMD EPYC).", "Together these used 30 vCPU-minutes."]}}